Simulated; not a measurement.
{"formula": "Ce2PdGa10", "space_group": "I4/mmm", "property": "Bader charges", "method": {"name": "r²SCAN, with Bader's analysis of the density", "program": "our DFT code", "known_error": "In our tests on over 100 crystals, our DFT code's and VASP's mean charges of an element differed by 0.01 e in the median, and by about 0.3 e at most, in perchlorates, where our DFT code's match a calculation with all the electrons."}, "notes": ["Sites are numbered by element in the order of the structure's list, and are given only where an element's atoms differ by 0.05 e or more.", "A Bader charge is not an oxidation state: in a salt it's usually smaller, and in an alloy it also counts how the atoms share the space.", "Our own script averages the atoms' charges, and gives any maximum of the density on a bond between two like atoms of a non-metal or metalloid to those atoms.", "Electrons between the atoms, as in an electride, count as an atom's unless the density has a maximum there.", "The remaining notes are on the crystal's structure and ground state.", "r²SCAN leaves the 4f electron of trivalent Ce at the Fermi level, which can make an insulator a metal. A partly filled 4f shell has several states in r²SCAN, and a calculation can end in one that is up to 0.1 eV per atom above the lowest.", "r²SCAN can give a metal moments that are too large, or that the real one lacks, and can choose the wrong order."], "caution": "The crystal's structure or ground state is in some doubt; see the notes after the results.", "values": {"mean_charges_e": {"Ce": 1.44, "Pd": -0.94, "Ga": -0.19}, "charges_of_unlike_sites_e": {"Ga1": -0.23, "Ga2": -0.42, "Ga3": -0.49, "Ga4": 0.08}, "mean_basin_volumes_Å3": {"Ce": 22.5, "Pd": 19.7, "Ga": 18.6}}, "structure": {"cell": {"a": 4.388, "c": 26.006}, "sites": [["Ce", "4e", 0, 0, 0.1443], ["Pd", "2a", 0, 0, 0], ["Ga", "4d", 0, 0.5, 0.25], ["Ga", "4e", 0, 0, 0.3024], ["Ga", "4e", 0, 0, 0.3953], ["Ga", "8g", 0, 0.5, 0.0513]], "relaxed_in": "r²SCAN", "starting_structure": "a calculated one from the Materials Project"}, "ground_state": {"method": "r²SCAN", "program": "our DFT code", "energy_above_hull_meV_per_atom": 0, "magnetic_order": "antiferromagnetic", "kind_of_order_is_decided_in_this_method": false}, "notes_on_the_results": {"notes": ["The remaining notes are on the crystal's structure and ground state.", "The magnetic order is undecided, since the lowest states are too close to rank with confidence.", "A distortion to a lower symmetry strains the crystal by up to 0.7% and shifts atoms by up to 0.02 Å, which is averaged out in the structure that is given."]}, "run_times": {"this_property": ["Our DFT code, r²SCAN single point with Bader charges (26 atoms, 192 k-points, spin-polarised): 11 min on 16 vCPUs (AMD EPYC)."]}}